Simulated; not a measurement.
{"formula": "CuCdAlTe3", "space_group": "Cm", "property": "Seebeck coefficient against doping and temperature", "of": {"carriers": "electrons"}, "method": {"name": "Boltzmann equation at a constant relaxation time, on HSE06's bands with spin–orbit coupling, as our own script fitted them to its levels and r²SCAN's", "program": "The DFT code and BoltzTraP2 26.3.1", "known_error": "In our tests on 16 doped crystals with gaps under 1 eV in r²SCAN, it missed 66 measured coefficients by 20 μV/K in the median, and nine in ten by under 70."}, "notes": ["BoltzTraP2 interpolated the bands from 485 k-points that symmetry leaves distinct, and misses further points near the edges by about 1 meV.", "Each mass is that of one parabolic band with as many electrons and the same conductivity or Seebeck coefficient.", "The values without an axis are for grains of all orientations side by side. In so low a symmetry the axes are the conductivity's principal ones, which are found anew at each doping and temperature.", "While one sign of carrier conducts, the coefficient depends on how the relaxation time changes with energy, and not on its length. The second set of values has scattering in proportion to the density of states, which in doped crystals missed measurements by more, nearly always falling short, and sometimes had the wrong sign.", "Doping only moves the Fermi level in the static crystal's bands, which is crude at 10²¹ per cm³. Phonon drag and polarons are left out, and whether the crystal can be so doped or so heated isn't calculated.", "The remaining notes are on the crystal's structure and ground state.", "r²SCAN+rVV10 puts Cu's and Ag's filled d levels too high, so such a compound's gap is typically 0.6 to 1.1 eV too narrow, and can close."], "caution": "Some of these results are doubtful; see the notes after them.", "structure": {"cell": {"a": 14.451, "b": 4.342, "c": 6.21, "beta": 115.33}, "sites": [["Cu", "2a", 0, 0, 0], ["Cd", "2a", 0.3326, 0, 0.3168], ["Al", "2a", 0.6598, 0, 0.6341], ["Te", "2a", 0.1513, 0, 0.8802], ["Te", "2a", 0.5046, 0, 0.2199], ["Te", "2a", 0.8347, 0, 0.606]], "relaxed_in": "r²SCAN+rVV10", "starting_structure": "a calculated one, made by putting other elements into a structure from the Materials Project or the Crystallography Open Database and relaxing it with the learned potential PET-OMat"}, "values": {"net_doping_per_cm3": [1e+18, 1e+19, 1e+20, 1e+21], "seebeck_coefficient_microvolt_per_K": {"300 K": [-246, -102, -84, null], "600 K": [-395, -231, -150, null], "900 K": [-524, -340, -201, null]}, "seebeck_coefficient_with_scattering_by_density_of_states_microvolt_per_K": {"300 K": [-188, -43, 18, null], "600 K": [-282, -103, 9, null], "900 K": [-364, -174, -34, null]}, "seebeck_coefficient_by_axis_microvolt_per_K": {"best conducting": {"300 K": [-252, -112, -102, null], "600 K": [-428, -267, -178, null], "900 K": [-567, -381, -229, null]}, "second": {"300 K": [-245, -98, -66, null], "600 K": [-375, -206, -114, null], "900 K": [-481, -295, -155, null]}, "third": {"300 K": [-240, -90, -45, null], "600 K": [-356, -184, -86, null], "900 K": [-454, -267, -131, null]}}, "conductivity_over_relaxation_time_1e18_per_ohm_m_s": {"300 K": [0.18, 1.6, 10, null], "600 K": [0.15, 1.3, 9.6, null], "900 K": [0.11, 1.1, 8.7, null]}, "conductivity_over_relaxation_time_by_axis_1e18_per_ohm_m_s": {"best conducting": {"300 K": [0.23, 2.1, 18, null], "600 K": [0.2, 1.9, 18, null], "900 K": [0.18, 1.8, 17, null]}, "second": {"300 K": [0.18, 1.6, 8.1, null], "600 K": [0.14, 1.2, 7.0, null], "900 K": [0.088, 0.82, 5.7, null]}, "third": {"300 K": [0.15, 1.2, 4.7, null], "600 K": [0.1, 0.84, 3.9, null], "900 K": [0.059, 0.53, 3.2, null]}}, "undoped_seebeck_coefficient_microvolt_per_K": {"900 K": -317}, "undoped_seebeck_coefficient_with_scattering_by_density_of_states_microvolt_per_K": {"900 K": -668}, "undoped_seebeck_coefficient_by_axis_microvolt_per_K": {"best conducting": {"900 K": -254}, "second": {"900 K": -321}, "third": {"900 K": -563}}, "undoped_conductivity_over_relaxation_time_1e18_per_ohm_m_s": {"900 K": 0.00086}, "undoped_conductivity_over_relaxation_time_by_axis_1e18_per_ohm_m_s": {"best conducting": {"900 K": 0.0015}, "second": {"900 K": 0.00067}, "third": {"900 K": 0.00038}}, "undoped_carriers_of_each_sign_per_cm3": {"900 K": 5300000000000000.0}, "fermi_level_above_the_conduction_band_bottom_eV": {"300 K": [0.0, 0.1, 0.26, null], "600 K": [-0.08, 0.05, 0.23, null], "900 K": [-0.22, -0.03, 0.18, null]}, "conductivity_mass_in_electron_masses": {"300 K": [0.15, 0.17, 0.27, null], "600 K": [0.19, 0.21, 0.3, null], "900 K": [0.26, 0.27, 0.32, null]}, "seebeck_mass_in_electron_masses": {"300 K": [0.14, 0.17, 0.63, null], "600 K": [0.23, 0.29, 0.66, null], "900 K": [0.42, 0.47, 0.69, null]}, "highest_power_factor_over_relaxation_time_1e10_W_per_m_K2_s": {"300 K": 9.8, "600 K": 28, "900 K": 46}, "doping_at_that_power_factor_per_cm3": {"300 K": 3e+20, "600 K": 3e+20, "900 K": 3e+20}, "seebeck_coefficient_at_that_power_factor_microvolt_per_K": {"300 K": -60, "600 K": -107, "900 K": -134}, "with_a_coefficient_of_at_least_100_microvolt_per_K": {"highest_power_factor_over_relaxation_time_1e10_W_per_m_K2_s": {"300 K": 1.7}, "doping_at_that_power_factor_per_cm3": {"300 K": 1e+19}, "seebeck_coefficient_at_that_power_factor_microvolt_per_K": {"300 K": -101}}, "gap_of_these_bands_eV": 1.36}, "ground_state": {"method": "r²SCAN+rVV10", "program": "dft", "energy_above_hull_meV_per_atom": 16, "magnetic_order": "none"}, "notes_on_the_results": {"notes": ["The bands are r²SCAN's, corrected by a fit to HSE06's own levels at 43 k-points. Near the edges the fit misses a point that is left out of it by about 3 meV, on average.", "The bands have a gap of 1.36 eV, against a gap of 0.92 eV in r²SCAN with spin–orbit coupling.", "Within 0.3 eV of their bottom, the conduction bands have minima at Γ (one valley) and at a point near k = (1.27, 0, −0.32) (2 valleys, 0.19 eV higher). Here k is in the reciprocal axes of the conventional cell. Valleys with a barrier of under 15 meV between them count as one.", "The undoped values hang on the gap, and the coefficient above all on the assumption that electrons and holes have the same relaxation time. At 900 K they hold only for a perfect crystal, since a real one's defects can outnumber so few carriers. At 300 and 600 K the gap is too wide for the sums to give them.", "A null Seebeck coefficient at one doping is where the Fermi level would lie over 0.5 eV beyond the gap, which wasn't calculated.", "The highest power factor is sought among the dopings of 10¹⁷ to 10²¹ per cm³ that give the coefficient the carriers' own sign, and leave the Fermi level within 0.5 eV of the gap. At 300 K its coefficient is under 100 μV/K in size, so the carriers' own conduction of heat would leave a poor thermoelectric."]}, "run_times": {"this_property": ["r²SCAN single point, 2 runs (6 atoms): 11 s (48 k-points) and 22 s (243 k-points) on 4 vCPUs (AMD EPYC).", "r²SCAN single point with band energies, 2 runs (6 atoms, 48 k-points): 10 s (bands at 5 k-points) and 23 s (bands at 110 k-points) on 4 vCPUs (AMD EPYC).", "r²SCAN+SOC single point with band energies, 6 runs (6 atoms, 48 k-points): from 15 s (bands at 33 k-points) to 32 s (bands at 82 k-points) on 16 vCPUs, summing to 2.5 min.", "r²SCAN+SOC single point with band energies, 4 runs (6 atoms, 48 k-points): from 20 s (bands at 6 k-points) to 33 s (bands at 13 k-points) on 4 vCPUs (AMD EPYC), summing to 1.7 min.", "Gaussian-process model of a hybrid's correction to the bands, 3 runs: 2 s each on 4 vCPUs, summing to 6 s.", "HSE06+SOC single point with band energies, 2 runs (6 atoms, 36 k-points, light settings): 2.5 min (bands at 18 k-points) and 2.5 min (bands at 12 k-points) on 16 vCPUs (AMD EPYC).", "BoltzTraP2, band interpolation and Boltzmann transport (6 atoms, 10 bands, 485 irreducible k-points): 24 s on 4 vCPUs (AMD EPYC).", "BoltzTraP2, band interpolation and search for valleys (6 atoms, 10 bands, 485 irreducible k-points): 19 s on 4 vCPUs (AMD EPYC).", "Together these used 2.2 vCPU-hours."]}}